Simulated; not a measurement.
{"material": "amorphous Si₆₂B₃₂P₆ oxide", "family": "silicate glasses and oxynitrides", "design": {"base": "Si", "second": "B", "second_percent": 32, "third": "P", "third_percent": 6, "fourth": null, "fourth_percent": 0, "nitrogen": 0}, "nominal_atomic_percent": {"B": 11.15, "O": 65.16, "P": 2.09, "Si": 21.6}, "method": "The learned potential PET-MAD-S 1.6 cooled 6 melts of about 100 atoms (starting temperature 4200 to 4500 K) at 120 K/ps, with its pressure corrected to DFT's, to 45% of their starting temperature, and then to 300 K in a few ps. r²SCAN+rVV10 then relaxed each glass's atoms and volume at 0 K. Springs kept the hot anions from pairing. So fast a quench leaves more disorder than a real glass has, and the composition may really crystallise or unmix. VASP then calculated the cells in r²SCAN+rVV10 at one k-point, without spin. A cell counts as relaxed if no force is over 0.15 eV/Å. A learned potential proposes how the ions follow a strain or a field, and directions in which it slides are pinned. That can leave one cell's modulus a fifth too high. The moduli are Voigt's averages, an upper bound. Neighbours are counted within 1.32 times the cation's usual distance to its three nearest anions, and their means are over the cations. The mean bond length averages each kind of bond's median. The formation energy is from the elements' crystals and molecules, whose runs had their own cutoff and k-meshes, with no correction. The electrons' responses are plain r²SCAN's. The spectrum is of independent electrons on a finer mesh, with the empty bands raised by HSE06's shift. Tauc's line is fitted where α is 30,000 to 200,000 per cm, and no gap is given where it ends well below the cells' lowest transitions. The index is at 633 nm, from ε∞ in a finite field, with that spectrum's dispersion.", "check_against_measurements": {"summary": "Against measurements on dense films and bulk glasses of oxides and oxynitrides, this method's mean error, and its root-mean-square error in a change, were: density 1% low and 5% (45 cases); Young's modulus 18% low and 21% (29 cases); index 1% high and 3% (34 cases); dielectric constant κ 3% low and 37% (76 cases); Tauc gap 13% low and 23% (31 cases, and 1 with no value). Over amorphous materials of all sorts, they were 1% high and 2% for 50 bond lengths, and 1% high and 13% for 53 coordination numbers. No formation energy or thermal conductivity was compared.", "properties": {"density": {"bar": "met", "least_change_taken_as_resolved": "12%"}, "Young's modulus": {"bar": "missed, with an error in a change of 21% (23% among films), against a bar of 11% and 64% for predicting no change", "least_change_taken_as_resolved": "26%"}, "refractive index": {"bar": "missed, with an error in a change of 4.1% among films, against a bar of 3.5% and 19% for predicting no change", "least_change_taken_as_resolved": "7%"}, "dielectric constant κ": {"bar": "missed, with an error in a change of 37% (45% among films), against a bar of 15% and 90% for predicting no change", "least_change_taken_as_resolved": "57%"}, "Tauc gap": {"bar": "missed, with an error in a change of 23%, against a bar of 9% and 39% for predicting no change", "least_change_taken_as_resolved": "26%"}, "mean bond length": {"bar": "missed, with an error in a change of 2.7% among films, against a bar of 2% and 22% for predicting no change", "least_change_taken_as_resolved": "4%"}, "mean coordination number": {"bar": "missed, with an error in a change of 13% (15% among films), against a bar of 10% and 69% for predicting no change", "least_change_taken_as_resolved": "17%"}}}, "density_g_per_cm3": {"mean": 2.119, "standard_error": 0.059, "cells": 6}, "youngs_modulus_gpa": {"mean": 42.904, "standard_error": 3.619, "cells": 5}, "refractive_index": {"mean": 1.451, "standard_error": 0.013, "cells": 4}, "static_dielectric_constant": {"mean": 3.629, "standard_error": 0.147, "cells": 4}, "tauc_gap_ev": {"mean": 8.249, "standard_error": 0.087, "cells": 4}, "mean_coordination": {"mean": 3.69, "standard_error": 0.014, "cells": 6}, "mean_bond_length_angstrom": {"mean": 1.549, "standard_error": 0.002, "cells": 6}, "formation_energy_ev_per_atom": {"mean": -2.79, "standard_error": 0.006, "cells": 6}, "reuss_lower_bound_on_youngs_modulus_gpa": 34.037, "neighbours": {"B": {"O": {"number": 3.015, "median_distance_angstrom": 1.367}}, "O": {"B": {"number": 0.514, "median_distance_angstrom": 1.367}, "P": {"number": 0.132, "median_distance_angstrom": 1.558}, "Si": {"number": 1.326, "median_distance_angstrom": 1.618}}, "P": {"O": {"number": 4.0, "median_distance_angstrom": 1.558}}, "Si": {"O": {"number": 4.008, "median_distance_angstrom": 1.618}}}, "spectrum": {"note": "Near and below the gap it includes the defect states that so fast a quench leaves.", "photon_energy_ev": [7.2, 7.7, 8.2, 8.7, 9.2, 9.7, 10.2, 10.7, 11.2], "epsilon_2": [0.002, 0.013, 0.035, 0.103, 0.361, 0.893, 1.24, 1.521, 1.678]}, "notes_on_the_results": {"remarks": ["Cell 2 gave no elastic constants. They came out unstable, which this method's noise can cause.", "HSE06's highest filled and lowest empty levels at Γ, which may be a defect's, lie 6.94, 7.05, 6.89, 6.96 eV apart in the cells. It puts the six levels on each side of the gap 1.12 eV further apart, on average, than r²SCAN does.", "Tauc's line is fitted to the cells' mean r²SCAN spectrum of independent electrons, raised by that much, where α is 30,000 to 200,000 cm⁻¹. α first reaches 10,000 cm⁻¹ at 8.25 eV and 100,000 cm⁻¹ at 9.25 eV.", "The cells' own indices are 1.441, 1.490, 1.440, 1.432, and those cells' mean density is 2.065 g/cm³."]}, "run_times": ["melt and quench on the learned potential PET-MAD-S 1.6 (with VASP's single points, to correct its pressure), 6 runs (98 to 103 atoms): 6,481 to 7,931 s each on 4 vCPUs (AMD EPYC).", "r²SCAN+rVV10 relaxation in VASP, 6 runs (98 to 103 atoms): 287 to 2,444 s each on 16 vCPUs (AMD EPYC).", "r²SCAN response to a field in VASP, 4 runs (98 to 103 atoms): 768 to 1,969 s each on 16 vCPUs (AMD EPYC, Intel Xeon).", "r²SCAN+rVV10 force constants in VASP, 4 runs (98 to 103 atoms): 350 to 685 s each on 16 vCPUs (AMD EPYC, Intel Xeon).", "r²SCAN+rVV10 elastic constants in VASP, 5 runs (98 to 103 atoms): 951 to 1,725 s each on 16 vCPUs (AMD EPYC).", "HSE06 levels in VASP, 4 runs (98 to 103 atoms): 95 to 228 s each on 16 vCPUs (AMD EPYC).", "r²SCAN optical spectrum in VASP, 4 runs (98 to 103 atoms): 374 to 1,062 s each on 16 vCPUs (AMD EPYC, Intel Xeon).", "r²SCAN response to a field in VASP (again, by damped steps, as the Born charges had missed their sum rule), 3 runs (98 to 103 atoms): 2,146 to 3,278 s each on 16 vCPUs (AMD EPYC).", "r²SCAN+rVV10 elastic constants in VASP, with no result: 1,152 s on 16 vCPUs (AMD EPYC)."]}